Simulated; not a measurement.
{"series": "Protons in whole cells of amorphous In–Ga–Zn oxides with In:Ga = 1:1", "what_changes": "Zn's share of the cations, and the rate of cooling where the members' names differ in it", "about": "These values are gathered from the members' own records, and the series may have further members that aren't given here. A pair of members is compared in the methods that have both. The methods disagree on it if two put it in opposite orders, each by more than any stated margin, and it's otherwise too close to tell if one is within that margin. Signs are counted likewise. A percentage is null where the mean size is within the margin. Agreement between methods doesn't show that they're right.", "quantities": [{"quantity": "the mean over cells of the level (+1/−1) between a cell's lowest forms, with H⁻ alone at −1, from the conduction edge, in eV", "methods_and_checks": ["Plane-wave PAW DFT, in periodic amorphous cells of about 72 metal atoms that a learned potential quenched and r²SCAN relaxed. r²SCAN found the structures, and the hybrids are single points there. DD-PBE0 has 1/ε∞ of exact exchange, and HISS is a double range-separated hybrid. \"HSE06, relaxed\" is no single point, but has each structure converged again in HSE06. The hybrids ran only at each cell's weightiest sites and saddles, of which there are mostly 10 to 25. The film wasn't annealed about the proton. At −1, H may be H⁻ on metal, or a hydroxyl beside two electrons that metals trap, which in In–Ga–Zn oxides is usually the lower. The methods share their cells, so they can agree on a difference that is only the cells' scatter, and the margin is only about one standard error of a difference. A formation energy has the Fermi level at the same method's conduction edge, with the atoms at rest, counts O from ½O₂ and H from ½H₂, and has Kumagai and Oba's correction for a charge's images, as the mean over the cell's converged structures at that charge. The level is the Fermi level at which the lowest forms that were found at the two charges tie, wherever they lie in the cell. It's counted from that edge, so one in the gap is negative. We found no measured thermodynamic level or formation energy of this defect in an amorphous film, so those and their trends with composition are unchecked. r²SCAN and HSE06 make H a shallow donor in crystalline ZnO, In₂O₃ and β-Ga₂O₃, as H or muonium is observed to be, while DD-PBE0 and HISS put its (+1/−1) level 0.3 eV under β-Ga₂O₃'s conduction edge. In dense amorphous InGaZnO₄ each method makes the lowest H⁺ stabler than the lowest H⁻ up to the conduction edge, in all eight cells, and in HSE06 no neutral atom was stable at any of 58 sites, as measured carriers and muons imply. A hydroxyl beside two trapped electrons, which was searched after that check, is stabler than the cell's lowest H⁺ at the edge in one of them in DD-PBE0 and HISS, and in none in r²SCAN or HSE06. With no bar set, H⁻'s filled level there (at the 50 or so sites where it stood out from the valence band) was on average 27% shallower in HSE06 than a measured state that grows with H but may be OH's, and 3 to 6% deeper in HISS and DD-PBE0. Five of hydrogen's harmonic wavenumbers in crystalline ZnO and In₂O₃ were 5.3% from measured ones in r²SCAN (root mean square, with the stretches' anharmonicity taken out), which just misses our bar of 5%. HSE06's gap of amorphous InGaZnO₄ is 21% under measured ones, and DD-PBE0's and HISS's are 8 to 9% over."], "members": [{"member": "In:Ga:Zn = 1:1:0, cooled at 10 K/ps", "note": "8 cells have it, and the standard error is about 0.02.", "r²SCAN": 1.14, "HSE06": 1.01, "DD-PBE0": 0.62, "HISS": 0.68, "HSE06, relaxed": 0.97}, {"member": "In:Ga:Zn = 2:2:1, cooled at 10 K/ps", "note": "8 cells have it, and the standard error is about 0.04.", "r²SCAN": 0.98, "HSE06": 0.83, "DD-PBE0": 0.42, "HISS": 0.48, "HSE06, relaxed": 0.79}, {"member": "In:Ga:Zn = 1:1:1, cooled at 10 K/ps", "note": "8 cells have it, and the standard error is about 0.03.", "r²SCAN": 1.0, "HSE06": 0.84, "DD-PBE0": 0.44, "HISS": 0.48, "HSE06, relaxed": 0.81}, {"member": "In:Ga:Zn = 1:1:2, cooled at 30 K/ps", "note": "8 cells have it, and the standard error is about 0.05. In one of those cells a low site came from another search, which did anneal the film.", "r²SCAN": 0.99, "HSE06": 0.82, "DD-PBE0": 0.4, "HISS": 0.46, "HSE06, relaxed": 0.79}, {"member": "In:Ga:Zn = 1:1:4, cooled at 10 K/ps", "note": "6 cells have it, and the standard error is about 0.06.", "r²SCAN": 0.95, "HSE06": 0.78, "DD-PBE0": 0.4, "HISS": 0.47, "HSE06, relaxed": 0.76}], "agreement": {"margin": 0.09, "all methods": {"on_each_member's_sign": {"agree": 5, "disagree": 0}, "on_each_pair's_order": {"agree": 4, "disagree": 0, "too_close_to_tell": 6}}, "HSE06 against r²SCAN": {"on_each_member's_sign": {"agree": 5, "disagree": 0}, "on_each_pair's_order": {"agree": 4, "disagree": 0, "too_close_to_tell": 6}, "mean_difference": -0.156, "mean_absolute_difference_as_percent_of_the_mean_size": 15.4, "mean_absolute_difference_in_changes_between_members_as_percent_of_their_mean_size": null}, "DD-PBE0 against r²SCAN": {"on_each_member's_sign": {"agree": 5, "disagree": 0}, "on_each_pair's_order": {"agree": 4, "disagree": 0, "too_close_to_tell": 6}, "mean_difference": -0.556, "mean_absolute_difference_as_percent_of_the_mean_size": 54.9, "mean_absolute_difference_in_changes_between_members_as_percent_of_their_mean_size": null}, "HISS against r²SCAN": {"on_each_member's_sign": {"agree": 5, "disagree": 0}, "on_each_pair's_order": {"agree": 4, "disagree": 0, "too_close_to_tell": 6}, "mean_difference": -0.498, "mean_absolute_difference_as_percent_of_the_mean_size": 49.2, "mean_absolute_difference_in_changes_between_members_as_percent_of_their_mean_size": null}, "HSE06, relaxed against r²SCAN": {"on_each_member's_sign": {"agree": 5, "disagree": 0}, "on_each_pair's_order": {"agree": 4, "disagree": 0, "too_close_to_tell": 6}, "mean_difference": -0.188, "mean_absolute_difference_as_percent_of_the_mean_size": 18.6, "mean_absolute_difference_in_changes_between_members_as_percent_of_their_mean_size": null}}}, {"quantity": "the mean over cells of the level (+1/−1) between a cell's lowest forms, with the lower of H⁻ and a hydroxyl beside two trapped electrons, from the conduction edge, in eV", "methods_and_checks": ["Plane-wave PAW DFT, in periodic amorphous cells of about 72 metal atoms that a learned potential quenched and r²SCAN relaxed. r²SCAN found the structures, and the hybrids are single points there. DD-PBE0 has 1/ε∞ of exact exchange, and HISS is a double range-separated hybrid. \"HSE06, relaxed\" is no single point, but has each structure converged again in HSE06. The hybrids ran only at each cell's weightiest sites and saddles, of which there are mostly 10 to 25. The film wasn't annealed about the proton. At −1, H may be H⁻ on metal, or a hydroxyl beside two electrons that metals trap, which in In–Ga–Zn oxides is usually the lower. The methods share their cells, so they can agree on a difference that is only the cells' scatter, and the margin is only about one standard error of a difference. A formation energy has the Fermi level at the same method's conduction edge, with the atoms at rest, counts O from ½O₂ and H from ½H₂, and has Kumagai and Oba's correction for a charge's images, as the mean over the cell's converged structures at that charge. The level is the Fermi level at which the lowest forms that were found at the two charges tie, wherever they lie in the cell. It's counted from that edge, so one in the gap is negative. At −1, H was also searched throughout the cell as a hydroxyl beside two electrons that metals trap, mostly by drawing two metals together as the O between them made way. That search was at (¼, ¼, ¼), and passed over any form whose undoing left the glass itself lower. Each such form has its own correction for images. It had no hops, so how fast it arises is unknown. We found no measured thermodynamic level or formation energy of this defect in an amorphous film, so those and their trends with composition are unchecked. r²SCAN and HSE06 make H a shallow donor in crystalline ZnO, In₂O₃ and β-Ga₂O₃, as H or muonium is observed to be, while DD-PBE0 and HISS put its (+1/−1) level 0.3 eV under β-Ga₂O₃'s conduction edge. In dense amorphous InGaZnO₄ each method makes the lowest H⁺ stabler than the lowest H⁻ up to the conduction edge, in all eight cells, and in HSE06 no neutral atom was stable at any of 58 sites, as measured carriers and muons imply. A hydroxyl beside two trapped electrons, which was searched after that check, is stabler than the cell's lowest H⁺ at the edge in one of them in DD-PBE0 and HISS, and in none in r²SCAN or HSE06. With no bar set, H⁻'s filled level there (at the 50 or so sites where it stood out from the valence band) was on average 27% shallower in HSE06 than a measured state that grows with H but may be OH's, and 3 to 6% deeper in HISS and DD-PBE0. Five of hydrogen's harmonic wavenumbers in crystalline ZnO and In₂O₃ were 5.3% from measured ones in r²SCAN (root mean square, with the stretches' anharmonicity taken out), which just misses our bar of 5%. HSE06's gap of amorphous InGaZnO₄ is 21% under measured ones, and DD-PBE0's and HISS's are 8 to 9% over."], "members": [{"member": "In:Ga:Zn = 1:1:0, cooled at 10 K/ps", "note": "8 cells have it, and the standard error is about 0.07. In 2 of those cells it rests on a trap that is shallow in r²SCAN, and half or more of such forms ionised in a larger cell.", "r²SCAN": 0.85, "HSE06": 0.7, "DD-PBE0": 0.32, "HISS": 0.47, "HSE06, relaxed": 0.66}, {"member": "In:Ga:Zn = 2:2:1, cooled at 10 K/ps", "note": "8 cells have it, and the standard error is about 0.08. In 2 of those cells it rests on a trap that is shallow in r²SCAN, and half or more of such forms ionised in a larger cell.", "r²SCAN": 0.7, "HSE06": 0.54, "DD-PBE0": 0.15, "HISS": 0.25, "HSE06, relaxed": 0.48}, {"member": "In:Ga:Zn = 1:1:1, cooled at 10 K/ps", "note": "8 cells have it, and the standard error is about 0.06. In 4 of those cells it rests on a trap that is shallow in r²SCAN, and half or more of such forms ionised in a larger cell.", "r²SCAN": 0.76, "HSE06": 0.56, "DD-PBE0": 0.17, "HISS": 0.27, "HSE06, relaxed": 0.53}, {"member": "In:Ga:Zn = 1:1:2, cooled at 30 K/ps", "note": "8 cells have it, and the standard error is about 0.07. In 2 of those cells it rests on a trap that is shallow in r²SCAN, and half or more of such forms ionised in a larger cell. In one of those cells a low site came from another search, which did anneal the film.", "r²SCAN": 0.7, "HSE06": 0.51, "DD-PBE0": 0.11, "HISS": 0.25, "HSE06, relaxed": 0.48}, {"member": "In:Ga:Zn = 1:1:4, cooled at 10 K/ps", "note": "6 cells have it, and the standard error is about 0.12. In 4 of those cells it rests on a trap that is shallow in r²SCAN, and half or more of such forms ionised in a larger cell.", "r²SCAN": 0.73, "HSE06": 0.53, "DD-PBE0": 0.16, "HISS": 0.29, "HSE06, relaxed": 0.51}], "agreement": {"margin": 0.17, "all methods": {"on_each_member's_sign": {"agree": 1, "disagree": 0, "too_close_to_tell": 4}, "on_each_pair's_order": {"agree": 0, "disagree": 0, "too_close_to_tell": 10}}, "HSE06 against r²SCAN": {"on_each_member's_sign": {"agree": 5, "disagree": 0}, "on_each_pair's_order": {"agree": 0, "disagree": 0, "too_close_to_tell": 10}, "mean_difference": -0.18, "mean_absolute_difference_as_percent_of_the_mean_size": 24.1, "mean_absolute_difference_in_changes_between_members_as_percent_of_their_mean_size": null}, "DD-PBE0 against r²SCAN": {"on_each_member's_sign": {"agree": 1, "disagree": 0, "too_close_to_tell": 4}, "on_each_pair's_order": {"agree": 0, "disagree": 0, "too_close_to_tell": 10}, "mean_difference": -0.566, "mean_absolute_difference_as_percent_of_the_mean_size": 75.7, "mean_absolute_difference_in_changes_between_members_as_percent_of_their_mean_size": null}, "HISS against r²SCAN": {"on_each_member's_sign": {"agree": 5, "disagree": 0}, "on_each_pair's_order": {"agree": 0, "disagree": 0, "too_close_to_tell": 10}, "mean_difference": -0.442, "mean_absolute_difference_as_percent_of_the_mean_size": 59.1, "mean_absolute_difference_in_changes_between_members_as_percent_of_their_mean_size": null}, "HSE06, relaxed against r²SCAN": {"on_each_member's_sign": {"agree": 5, "disagree": 0}, "on_each_pair's_order": {"agree": 0, "disagree": 0, "too_close_to_tell": 10}, "mean_difference": -0.216, "mean_absolute_difference_as_percent_of_the_mean_size": 28.9, "mean_absolute_difference_in_changes_between_members_as_percent_of_their_mean_size": null}}}, {"quantity": "the mean over cells of a cell's lowest formation energy at charge +1, with the Fermi level at the conduction edge, in eV", "methods_and_checks": ["Plane-wave PAW DFT, in periodic amorphous cells of about 72 metal atoms that a learned potential quenched and r²SCAN relaxed. r²SCAN found the structures, and the hybrids are single points there. DD-PBE0 has 1/ε∞ of exact exchange, and HISS is a double range-separated hybrid. \"HSE06, relaxed\" is no single point, but has each structure converged again in HSE06. The hybrids ran only at each cell's weightiest sites and saddles, of which there are mostly 10 to 25. The film wasn't annealed about the proton. At −1, H may be H⁻ on metal, or a hydroxyl beside two electrons that metals trap, which in In–Ga–Zn oxides is usually the lower. The methods share their cells, so they can agree on a difference that is only the cells' scatter, and the margin is only about one standard error of a difference. A formation energy has the Fermi level at the same method's conduction edge, with the atoms at rest, counts O from ½O₂ and H from ½H₂, and has Kumagai and Oba's correction for a charge's images, as the mean over the cell's converged structures at that charge. The level is the Fermi level at which the lowest forms that were found at the two charges tie, wherever they lie in the cell. It's counted from that edge, so one in the gap is negative. We found no measured thermodynamic level or formation energy of this defect in an amorphous film, so those and their trends with composition are unchecked. r²SCAN and HSE06 make H a shallow donor in crystalline ZnO, In₂O₃ and β-Ga₂O₃, as H or muonium is observed to be, while DD-PBE0 and HISS put its (+1/−1) level 0.3 eV under β-Ga₂O₃'s conduction edge. In dense amorphous InGaZnO₄ each method makes the lowest H⁺ stabler than the lowest H⁻ up to the conduction edge, in all eight cells, and in HSE06 no neutral atom was stable at any of 58 sites, as measured carriers and muons imply. A hydroxyl beside two trapped electrons, which was searched after that check, is stabler than the cell's lowest H⁺ at the edge in one of them in DD-PBE0 and HISS, and in none in r²SCAN or HSE06. With no bar set, H⁻'s filled level there (at the 50 or so sites where it stood out from the valence band) was on average 27% shallower in HSE06 than a measured state that grows with H but may be OH's, and 3 to 6% deeper in HISS and DD-PBE0. Five of hydrogen's harmonic wavenumbers in crystalline ZnO and In₂O₃ were 5.3% from measured ones in r²SCAN (root mean square, with the stretches' anharmonicity taken out), which just misses our bar of 5%. HSE06's gap of amorphous InGaZnO₄ is 21% under measured ones, and DD-PBE0's and HISS's are 8 to 9% over."], "members": [{"member": "In:Ga:Zn = 1:1:0, cooled at 10 K/ps", "note": "8 cells have it, and the standard error is about 0.04.", "r²SCAN": -1.29, "HSE06": -1.15, "DD-PBE0": -0.78, "HISS": -0.9, "HSE06, relaxed": -1.11}, {"member": "In:Ga:Zn = 2:2:1, cooled at 10 K/ps", "note": "8 cells have it, and the standard error is about 0.06.", "r²SCAN": -1.25, "HSE06": -1.08, "DD-PBE0": -0.69, "HISS": -0.79, "HSE06, relaxed": -1.04}, {"member": "In:Ga:Zn = 1:1:1, cooled at 10 K/ps", "note": "8 cells have it, and the standard error is about 0.05.", "r²SCAN": -1.23, "HSE06": -1.07, "DD-PBE0": -0.68, "HISS": -0.78, "HSE06, relaxed": -1.03}, {"member": "In:Ga:Zn = 1:1:2, cooled at 30 K/ps", "note": "8 cells have it, and the standard error is about 0.06. In one of those cells a low site came from another search, which did anneal the film.", "r²SCAN": -1.2, "HSE06": -1.03, "DD-PBE0": -0.63, "HISS": -0.73, "HSE06, relaxed": -1.0}, {"member": "In:Ga:Zn = 1:1:4, cooled at 10 K/ps", "note": "6 cells have it, and the standard error is about 0.06.", "r²SCAN": -1.13, "HSE06": -0.99, "DD-PBE0": -0.62, "HISS": -0.78, "HSE06, relaxed": -0.97}], "agreement": {"margin": 0.09, "all methods": {"on_each_member's_sign": {"agree": 5, "disagree": 0}, "on_each_pair's_order": {"agree": 1, "disagree": 0, "too_close_to_tell": 9}}, "HSE06 against r²SCAN": {"on_each_member's_sign": {"agree": 5, "disagree": 0}, "on_each_pair's_order": {"agree": 1, "disagree": 0, "too_close_to_tell": 9}, "mean_difference": 0.156, "mean_absolute_difference_as_percent_of_the_mean_size": 12.8, "mean_absolute_difference_in_changes_between_members_as_percent_of_their_mean_size": null}, "DD-PBE0 against r²SCAN": {"on_each_member's_sign": {"agree": 5, "disagree": 0}, "on_each_pair's_order": {"agree": 1, "disagree": 0, "too_close_to_tell": 9}, "mean_difference": 0.54, "mean_absolute_difference_as_percent_of_the_mean_size": 44.3, "mean_absolute_difference_in_changes_between_members_as_percent_of_their_mean_size": null}, "HISS against r²SCAN": {"on_each_member's_sign": {"agree": 5, "disagree": 0}, "on_each_pair's_order": {"agree": 1, "disagree": 0, "too_close_to_tell": 9}, "mean_difference": 0.424, "mean_absolute_difference_as_percent_of_the_mean_size": 34.8, "mean_absolute_difference_in_changes_between_members_as_percent_of_their_mean_size": null}, "HSE06, relaxed against r²SCAN": {"on_each_member's_sign": {"agree": 5, "disagree": 0}, "on_each_pair's_order": {"agree": 1, "disagree": 0, "too_close_to_tell": 9}, "mean_difference": 0.19, "mean_absolute_difference_as_percent_of_the_mean_size": 15.6, "mean_absolute_difference_in_changes_between_members_as_percent_of_their_mean_size": null}}}, {"quantity": "the mean over cells of a cell's lowest formation energy at charge −1 as H⁻, with the Fermi level at the conduction edge, in eV", "methods_and_checks": ["Plane-wave PAW DFT, in periodic amorphous cells of about 72 metal atoms that a learned potential quenched and r²SCAN relaxed. r²SCAN found the structures, and the hybrids are single points there. DD-PBE0 has 1/ε∞ of exact exchange, and HISS is a double range-separated hybrid. \"HSE06, relaxed\" is no single point, but has each structure converged again in HSE06. The hybrids ran only at each cell's weightiest sites and saddles, of which there are mostly 10 to 25. The film wasn't annealed about the proton. At −1, H may be H⁻ on metal, or a hydroxyl beside two electrons that metals trap, which in In–Ga–Zn oxides is usually the lower. The methods share their cells, so they can agree on a difference that is only the cells' scatter, and the margin is only about one standard error of a difference. A formation energy has the Fermi level at the same method's conduction edge, with the atoms at rest, counts O from ½O₂ and H from ½H₂, and has Kumagai and Oba's correction for a charge's images, as the mean over the cell's converged structures at that charge. The level is the Fermi level at which the lowest forms that were found at the two charges tie, wherever they lie in the cell. It's counted from that edge, so one in the gap is negative. We found no measured thermodynamic level or formation energy of this defect in an amorphous film, so those and their trends with composition are unchecked. r²SCAN and HSE06 make H a shallow donor in crystalline ZnO, In₂O₃ and β-Ga₂O₃, as H or muonium is observed to be, while DD-PBE0 and HISS put its (+1/−1) level 0.3 eV under β-Ga₂O₃'s conduction edge. In dense amorphous InGaZnO₄ each method makes the lowest H⁺ stabler than the lowest H⁻ up to the conduction edge, in all eight cells, and in HSE06 no neutral atom was stable at any of 58 sites, as measured carriers and muons imply. A hydroxyl beside two trapped electrons, which was searched after that check, is stabler than the cell's lowest H⁺ at the edge in one of them in DD-PBE0 and HISS, and in none in r²SCAN or HSE06. With no bar set, H⁻'s filled level there (at the 50 or so sites where it stood out from the valence band) was on average 27% shallower in HSE06 than a measured state that grows with H but may be OH's, and 3 to 6% deeper in HISS and DD-PBE0. Five of hydrogen's harmonic wavenumbers in crystalline ZnO and In₂O₃ were 5.3% from measured ones in r²SCAN (root mean square, with the stretches' anharmonicity taken out), which just misses our bar of 5%. HSE06's gap of amorphous InGaZnO₄ is 21% under measured ones, and DD-PBE0's and HISS's are 8 to 9% over."], "members": [{"member": "In:Ga:Zn = 1:1:0, cooled at 10 K/ps", "note": "8 cells have it, and the standard error is about 0.05.", "r²SCAN": 0.98, "HSE06": 0.87, "DD-PBE0": 0.46, "HISS": 0.46, "HSE06, relaxed": 0.83}, {"member": "In:Ga:Zn = 2:2:1, cooled at 10 K/ps", "note": "8 cells have it, and the standard error is about 0.09.", "r²SCAN": 0.72, "HSE06": 0.58, "DD-PBE0": 0.15, "HISS": 0.17, "HSE06, relaxed": 0.53}, {"member": "In:Ga:Zn = 1:1:1, cooled at 10 K/ps", "note": "8 cells have it, and the standard error is about 0.06.", "r²SCAN": 0.78, "HSE06": 0.61, "DD-PBE0": 0.19, "HISS": 0.18, "HSE06, relaxed": 0.58}, {"member": "In:Ga:Zn = 1:1:2, cooled at 30 K/ps", "note": "8 cells have it, and the standard error is about 0.07. In one of those cells a low site came from another search, which did anneal the film.", "r²SCAN": 0.79, "HSE06": 0.61, "DD-PBE0": 0.18, "HISS": 0.18, "HSE06, relaxed": 0.58}, {"member": "In:Ga:Zn = 1:1:4, cooled at 10 K/ps", "note": "6 cells have it, and the standard error is about 0.09.", "r²SCAN": 0.77, "HSE06": 0.58, "DD-PBE0": 0.18, "HISS": 0.16, "HSE06, relaxed": 0.55}], "agreement": {"margin": 0.13, "all methods": {"on_each_member's_sign": {"agree": 5, "disagree": 0}, "on_each_pair's_order": {"agree": 4, "disagree": 0, "too_close_to_tell": 6}}, "HSE06 against r²SCAN": {"on_each_member's_sign": {"agree": 5, "disagree": 0}, "on_each_pair's_order": {"agree": 4, "disagree": 0, "too_close_to_tell": 6}, "mean_difference": -0.158, "mean_absolute_difference_as_percent_of_the_mean_size": 19.6, "mean_absolute_difference_in_changes_between_members_as_percent_of_their_mean_size": null}, "DD-PBE0 against r²SCAN": {"on_each_member's_sign": {"agree": 5, "disagree": 0}, "on_each_pair's_order": {"agree": 4, "disagree": 0, "too_close_to_tell": 6}, "mean_difference": -0.576, "mean_absolute_difference_as_percent_of_the_mean_size": 71.3, "mean_absolute_difference_in_changes_between_members_as_percent_of_their_mean_size": null}, "HISS against r²SCAN": {"on_each_member's_sign": {"agree": 5, "disagree": 0}, "on_each_pair's_order": {"agree": 4, "disagree": 0, "too_close_to_tell": 6}, "mean_difference": -0.578, "mean_absolute_difference_as_percent_of_the_mean_size": 71.5, "mean_absolute_difference_in_changes_between_members_as_percent_of_their_mean_size": null}, "HSE06, relaxed against r²SCAN": {"on_each_member's_sign": {"agree": 5, "disagree": 0}, "on_each_pair's_order": {"agree": 4, "disagree": 0, "too_close_to_tell": 6}, "mean_difference": -0.194, "mean_absolute_difference_as_percent_of_the_mean_size": 24.0, "mean_absolute_difference_in_changes_between_members_as_percent_of_their_mean_size": null}}}, {"quantity": "the mean over cells of the long-range barrier at charge +1, in eV", "methods_and_checks": ["Plane-wave PAW DFT, in periodic amorphous cells of about 72 metal atoms that a learned potential quenched and r²SCAN relaxed. r²SCAN found the structures, and the hybrids are single points there. DD-PBE0 has 1/ε∞ of exact exchange, and HISS is a double range-separated hybrid. \"HSE06, relaxed\" is no single point, but has each structure converged again in HSE06. The hybrids ran only at each cell's weightiest sites and saddles, of which there are mostly 10 to 25. The film wasn't annealed about the proton. At −1, H may be H⁻ on metal, or a hydroxyl beside two electrons that metals trap, which in In–Ga–Zn oxides is usually the lower. The methods share their cells, so they can agree on a difference that is only the cells' scatter, and the margin is only about one standard error of a difference. D is the diffusivity of one defect of charge +1 on a cell's network of hops, and the barrier is that of the lowest way across it. D at the edge is for the Fermi level at the conduction edge, if the proton freely becomes the cell's lowest hydride or, where that was searched, its lowest hydroxyl beside two trapped electrons, which are assumed not to move. It counts H's own three modes in each. A hydride can in fact hop, which may raise it by several decades where the (+1/−1) level is in the gap, while a lower form at −1 would lower it. For H⁺ in crystalline In₂O₃, HSE06's diffusivity at 450 °C was 6 times the measured one, within our bar of 30 times, but its activation energy was 44% (0.21 eV) too high, which misses our bar of 25%. In amorphous InGaZnO₄, HSE06's diffusivity (a geometric mean of eight cells) was off from four measured ones by a factor of 12 (from the logarithms' root mean square), within the bar of 30, being about 12 times too low at 100 °C and 19 times too high at 400. Its activation energy was 54% (0.44 eV) over the slope through those four, which misses the bar of 25%, and the other methods' were 46 to 68% over. The search was widened after the first comparison, in which HSE06 had a factor of 14 and 61%. The four are from one study, by way of a later paper's figure, of films rich in H whose ratio we took to be 1:1:1, and don't lie on one line: deuterium's slope up to 200 °C is 0.89 eV, and H's from 300 °C is 1.29. In crystalline ZnO, where we set no bar as measured slopes disagree, HSE06's diffusivity at 300 °C was about 85 times two measured ones, which traps may lower. Models of films' anneals and transistors' drift that were built on like calculations have missed their tests against measurements."], "members": [{"member": "In:Ga:Zn = 1:1:0, cooled at 10 K/ps", "note": "8 cells have it, and the standard error is about 0.05.", "r²SCAN": 1.39, "HSE06": 1.46, "DD-PBE0": 1.48, "HISS": 1.62, "HSE06, relaxed": 1.45}, {"member": "In:Ga:Zn = 2:2:1, cooled at 10 K/ps", "note": "8 cells have it, and the standard error is about 0.06.", "r²SCAN": 1.26, "HSE06": 1.29, "DD-PBE0": 1.32, "HISS": 1.39, "HSE06, relaxed": 1.29}, {"member": "In:Ga:Zn = 1:1:1, cooled at 10 K/ps", "note": "8 cells have it, and the standard error is about 0.07.", "r²SCAN": 1.28, "HSE06": 1.35, "DD-PBE0": 1.37, "HISS": 1.45, "HSE06, relaxed": 1.35}, {"member": "In:Ga:Zn = 1:1:2, cooled at 30 K/ps", "note": "8 cells have it, and the standard error is about 0.05. In one of those cells a low site came from another search, which did anneal the film.", "r²SCAN": 1.21, "HSE06": 1.27, "DD-PBE0": 1.29, "HISS": 1.39, "HSE06, relaxed": 1.27}, {"member": "In:Ga:Zn = 1:1:4, cooled at 10 K/ps", "note": "6 cells have it, and the standard error is about 0.04.", "r²SCAN": 1.14, "HSE06": 1.22, "DD-PBE0": 1.24, "HISS": 1.4, "HSE06, relaxed": 1.23}], "agreement": {"margin": 0.09, "all methods": {"on_each_member's_sign": {"agree": 5, "disagree": 0}, "on_each_pair's_order": {"agree": 4, "disagree": 0, "too_close_to_tell": 6}}, "HSE06 against r²SCAN": {"on_each_member's_sign": {"agree": 5, "disagree": 0}, "on_each_pair's_order": {"agree": 5, "disagree": 0, "too_close_to_tell": 5}, "mean_difference": 0.062, "mean_absolute_difference_as_percent_of_the_mean_size": 4.9, "mean_absolute_difference_in_changes_between_members_as_percent_of_their_mean_size": 19.3}, "DD-PBE0 against r²SCAN": {"on_each_member's_sign": {"agree": 5, "disagree": 0}, "on_each_pair's_order": {"agree": 5, "disagree": 0, "too_close_to_tell": 5}, "mean_difference": 0.084, "mean_absolute_difference_as_percent_of_the_mean_size": 6.7, "mean_absolute_difference_in_changes_between_members_as_percent_of_their_mean_size": 15.8}, "HISS against r²SCAN": {"on_each_member's_sign": {"agree": 5, "disagree": 0}, "on_each_pair's_order": {"agree": 4, "disagree": 0, "too_close_to_tell": 6}, "mean_difference": 0.194, "mean_absolute_difference_as_percent_of_the_mean_size": 15.4, "mean_absolute_difference_in_changes_between_members_as_percent_of_their_mean_size": 56.1}, "HSE06, relaxed against r²SCAN": {"on_each_member's_sign": {"agree": 5, "disagree": 0}, "on_each_pair's_order": {"agree": 5, "disagree": 0, "too_close_to_tell": 5}, "mean_difference": 0.062, "mean_absolute_difference_as_percent_of_the_mean_size": 4.9, "mean_absolute_difference_in_changes_between_members_as_percent_of_their_mean_size": 22.8}}}, {"quantity": "the mean over cells of the formation energy at charge +1 at the top of the lowest way of hops across a cell, with the Fermi level at the conduction edge, in eV", "methods_and_checks": ["Plane-wave PAW DFT, in periodic amorphous cells of about 72 metal atoms that a learned potential quenched and r²SCAN relaxed. r²SCAN found the structures, and the hybrids are single points there. DD-PBE0 has 1/ε∞ of exact exchange, and HISS is a double range-separated hybrid. \"HSE06, relaxed\" is no single point, but has each structure converged again in HSE06. The hybrids ran only at each cell's weightiest sites and saddles, of which there are mostly 10 to 25. The film wasn't annealed about the proton. At −1, H may be H⁻ on metal, or a hydroxyl beside two electrons that metals trap, which in In–Ga–Zn oxides is usually the lower. The methods share their cells, so they can agree on a difference that is only the cells' scatter, and the margin is only about one standard error of a difference. A formation energy has the Fermi level at the same method's conduction edge, with the atoms at rest, counts O from ½O₂ and H from ½H₂, and has Kumagai and Oba's correction for a charge's images, as the mean over the cell's converged structures at that charge. The level is the Fermi level at which the lowest forms that were found at the two charges tie, wherever they lie in the cell. It's counted from that edge, so one in the gap is negative. For H⁺ in crystalline In₂O₃, HSE06's diffusivity at 450 °C was 6 times the measured one, within our bar of 30 times, but its activation energy was 44% (0.21 eV) too high, which misses our bar of 25%. In amorphous InGaZnO₄, HSE06's diffusivity (a geometric mean of eight cells) was off from four measured ones by a factor of 12 (from the logarithms' root mean square), within the bar of 30, being about 12 times too low at 100 °C and 19 times too high at 400. Its activation energy was 54% (0.44 eV) over the slope through those four, which misses the bar of 25%, and the other methods' were 46 to 68% over. The search was widened after the first comparison, in which HSE06 had a factor of 14 and 61%. The four are from one study, by way of a later paper's figure, of films rich in H whose ratio we took to be 1:1:1, and don't lie on one line: deuterium's slope up to 200 °C is 0.89 eV, and H's from 300 °C is 1.29. In crystalline ZnO, where we set no bar as measured slopes disagree, HSE06's diffusivity at 300 °C was about 85 times two measured ones, which traps may lower. Models of films' anneals and transistors' drift that were built on like calculations have missed their tests against measurements."], "members": [{"member": "In:Ga:Zn = 1:1:0, cooled at 10 K/ps", "note": "8 cells have it, and the standard error is about 0.04.", "r²SCAN": 0.1, "HSE06": 0.31, "DD-PBE0": 0.7, "HISS": 0.73, "HSE06, relaxed": 0.34}, {"member": "In:Ga:Zn = 2:2:1, cooled at 10 K/ps", "note": "8 cells have it, and the standard error is about 0.04.", "r²SCAN": 0.01, "HSE06": 0.21, "DD-PBE0": 0.63, "HISS": 0.6, "HSE06, relaxed": 0.25}, {"member": "In:Ga:Zn = 1:1:1, cooled at 10 K/ps", "note": "8 cells have it, and the standard error is about 0.03.", "r²SCAN": 0.05, "HSE06": 0.28, "DD-PBE0": 0.69, "HISS": 0.67, "HSE06, relaxed": 0.31}, {"member": "In:Ga:Zn = 1:1:2, cooled at 30 K/ps", "note": "8 cells have it, and the standard error is about 0.03. In one of those cells a low site came from another search, which did anneal the film.", "r²SCAN": 0.01, "HSE06": 0.24, "DD-PBE0": 0.67, "HISS": 0.65, "HSE06, relaxed": 0.27}, {"member": "In:Ga:Zn = 1:1:4, cooled at 10 K/ps", "note": "6 cells have it, and the standard error is about 0.05.", "r²SCAN": 0.01, "HSE06": 0.23, "DD-PBE0": 0.62, "HISS": 0.63, "HSE06, relaxed": 0.26}], "agreement": {"margin": 0.07, "all methods": {"on_each_member's_sign": {"agree": 1, "disagree": 0, "too_close_to_tell": 4}, "on_each_pair's_order": {"agree": 1, "disagree": 0, "too_close_to_tell": 9}}, "HSE06 against r²SCAN": {"on_each_member's_sign": {"agree": 1, "disagree": 0, "too_close_to_tell": 4}, "on_each_pair's_order": {"agree": 2, "disagree": 0, "too_close_to_tell": 8}, "mean_difference": 0.218, "mean_absolute_difference_as_percent_of_the_mean_size": null, "mean_absolute_difference_in_changes_between_members_as_percent_of_their_mean_size": null}, "DD-PBE0 against r²SCAN": {"on_each_member's_sign": {"agree": 1, "disagree": 0, "too_close_to_tell": 4}, "on_each_pair's_order": {"agree": 1, "disagree": 0, "too_close_to_tell": 9}, "mean_difference": 0.626, "mean_absolute_difference_as_percent_of_the_mean_size": null, "mean_absolute_difference_in_changes_between_members_as_percent_of_their_mean_size": null}, "HISS against r²SCAN": {"on_each_member's_sign": {"agree": 1, "disagree": 0, "too_close_to_tell": 4}, "on_each_pair's_order": {"agree": 3, "disagree": 0, "too_close_to_tell": 7}, "mean_difference": 0.62, "mean_absolute_difference_as_percent_of_the_mean_size": null, "mean_absolute_difference_in_changes_between_members_as_percent_of_their_mean_size": null}, "HSE06, relaxed against r²SCAN": {"on_each_member's_sign": {"agree": 1, "disagree": 0, "too_close_to_tell": 4}, "on_each_pair's_order": {"agree": 2, "disagree": 0, "too_close_to_tell": 8}, "mean_difference": 0.25, "mean_absolute_difference_as_percent_of_the_mean_size": null, "mean_absolute_difference_in_changes_between_members_as_percent_of_their_mean_size": null}}}, {"quantity": "the mean over cells of log10 of D, in cm²/s, at 300 °C", "methods_and_checks": ["Plane-wave PAW DFT, in periodic amorphous cells of about 72 metal atoms that a learned potential quenched and r²SCAN relaxed. r²SCAN found the structures, and the hybrids are single points there. DD-PBE0 has 1/ε∞ of exact exchange, and HISS is a double range-separated hybrid. \"HSE06, relaxed\" is no single point, but has each structure converged again in HSE06. The hybrids ran only at each cell's weightiest sites and saddles, of which there are mostly 10 to 25. The film wasn't annealed about the proton. At −1, H may be H⁻ on metal, or a hydroxyl beside two electrons that metals trap, which in In–Ga–Zn oxides is usually the lower. The methods share their cells, so they can agree on a difference that is only the cells' scatter, and the margin is only about one standard error of a difference. D is the diffusivity of one defect of charge +1 on a cell's network of hops, and the barrier is that of the lowest way across it. D at the edge is for the Fermi level at the conduction edge, if the proton freely becomes the cell's lowest hydride or, where that was searched, its lowest hydroxyl beside two trapped electrons, which are assumed not to move. It counts H's own three modes in each. A hydride can in fact hop, which may raise it by several decades where the (+1/−1) level is in the gap, while a lower form at −1 would lower it. For H⁺ in crystalline In₂O₃, HSE06's diffusivity at 450 °C was 6 times the measured one, within our bar of 30 times, but its activation energy was 44% (0.21 eV) too high, which misses our bar of 25%. In amorphous InGaZnO₄, HSE06's diffusivity (a geometric mean of eight cells) was off from four measured ones by a factor of 12 (from the logarithms' root mean square), within the bar of 30, being about 12 times too low at 100 °C and 19 times too high at 400. Its activation energy was 54% (0.44 eV) over the slope through those four, which misses the bar of 25%, and the other methods' were 46 to 68% over. The search was widened after the first comparison, in which HSE06 had a factor of 14 and 61%. The four are from one study, by way of a later paper's figure, of films rich in H whose ratio we took to be 1:1:1, and don't lie on one line: deuterium's slope up to 200 °C is 0.89 eV, and H's from 300 °C is 1.29. In crystalline ZnO, where we set no bar as measured slopes disagree, HSE06's diffusivity at 300 °C was about 85 times two measured ones, which traps may lower. Models of films' anneals and transistors' drift that were built on like calculations have missed their tests against measurements."], "members": [{"member": "In:Ga:Zn = 1:1:0, cooled at 10 K/ps", "note": "8 cells have it, and the standard error is about 0.4.", "r²SCAN": -12.7, "HSE06": -13.1, "DD-PBE0": -13.3, "HISS": -14.4, "HSE06, relaxed": -13.1}, {"member": "In:Ga:Zn = 2:2:1, cooled at 10 K/ps", "note": "8 cells have it, and the standard error is about 0.4.", "r²SCAN": -11.7, "HSE06": -11.9, "DD-PBE0": -12.0, "HISS": -12.8, "HSE06, relaxed": -11.9}, {"member": "In:Ga:Zn = 1:1:1, cooled at 10 K/ps", "note": "8 cells have it, and the standard error is about 0.5.", "r²SCAN": -12.0, "HSE06": -12.5, "DD-PBE0": -12.6, "HISS": -13.4, "HSE06, relaxed": -12.4}, {"member": "In:Ga:Zn = 1:1:2, cooled at 30 K/ps", "note": "8 cells have it, and the standard error is about 0.4. In one of those cells a low site came from another search, which did anneal the film.", "r²SCAN": -11.7, "HSE06": -12.0, "DD-PBE0": -12.1, "HISS": -12.5, "HSE06, relaxed": -12.0}, {"member": "In:Ga:Zn = 1:1:4, cooled at 10 K/ps", "note": "6 cells have it, and the standard error is about 0.3.", "r²SCAN": -10.7, "HSE06": -11.1, "DD-PBE0": -11.2, "HISS": -12.4, "HSE06, relaxed": -11.1}], "agreement": {"margin": 0.64, "all methods": {"on_each_member's_sign": {"agree": 5, "disagree": 0}, "on_each_pair's_order": {"agree": 4, "disagree": 0, "too_close_to_tell": 6}}, "HSE06 against r²SCAN": {"on_each_member's_sign": {"agree": 5, "disagree": 0}, "on_each_pair's_order": {"agree": 6, "disagree": 0, "too_close_to_tell": 4}, "mean_difference": -0.36, "mean_absolute_difference_as_percent_of_the_mean_size": 3.1, "mean_absolute_difference_in_changes_between_members_as_percent_of_their_mean_size": 16.3}, "DD-PBE0 against r²SCAN": {"on_each_member's_sign": {"agree": 5, "disagree": 0}, "on_each_pair's_order": {"agree": 7, "disagree": 0, "too_close_to_tell": 3}, "mean_difference": -0.48, "mean_absolute_difference_as_percent_of_the_mean_size": 4.1, "mean_absolute_difference_in_changes_between_members_as_percent_of_their_mean_size": 18.6}, "HISS against r²SCAN": {"on_each_member's_sign": {"agree": 5, "disagree": 0}, "on_each_pair's_order": {"agree": 5, "disagree": 0, "too_close_to_tell": 5}, "mean_difference": -1.34, "mean_absolute_difference_as_percent_of_the_mean_size": 11.4, "mean_absolute_difference_in_changes_between_members_as_percent_of_their_mean_size": 55.8}, "HSE06, relaxed against r²SCAN": {"on_each_member's_sign": {"agree": 5, "disagree": 0}, "on_each_pair's_order": {"agree": 7, "disagree": 0, "too_close_to_tell": 3}, "mean_difference": -0.34, "mean_absolute_difference_as_percent_of_the_mean_size": 2.9, "mean_absolute_difference_in_changes_between_members_as_percent_of_their_mean_size": 11.6}}}, {"quantity": "the mean over cells of log10 of D at the edge, in cm²/s, at 300 °C", "methods_and_checks": ["Plane-wave PAW DFT, in periodic amorphous cells of about 72 metal atoms that a learned potential quenched and r²SCAN relaxed. r²SCAN found the structures, and the hybrids are single points there. DD-PBE0 has 1/ε∞ of exact exchange, and HISS is a double range-separated hybrid. \"HSE06, relaxed\" is no single point, but has each structure converged again in HSE06. The hybrids ran only at each cell's weightiest sites and saddles, of which there are mostly 10 to 25. The film wasn't annealed about the proton. At −1, H may be H⁻ on metal, or a hydroxyl beside two electrons that metals trap, which in In–Ga–Zn oxides is usually the lower. The methods share their cells, so they can agree on a difference that is only the cells' scatter, and the margin is only about one standard error of a difference. D is the diffusivity of one defect of charge +1 on a cell's network of hops, and the barrier is that of the lowest way across it. D at the edge is for the Fermi level at the conduction edge, if the proton freely becomes the cell's lowest hydride or, where that was searched, its lowest hydroxyl beside two trapped electrons, which are assumed not to move. It counts H's own three modes in each. A hydride can in fact hop, which may raise it by several decades where the (+1/−1) level is in the gap, while a lower form at −1 would lower it. For H⁺ in crystalline In₂O₃, HSE06's diffusivity at 450 °C was 6 times the measured one, within our bar of 30 times, but its activation energy was 44% (0.21 eV) too high, which misses our bar of 25%. In amorphous InGaZnO₄, HSE06's diffusivity (a geometric mean of eight cells) was off from four measured ones by a factor of 12 (from the logarithms' root mean square), within the bar of 30, being about 12 times too low at 100 °C and 19 times too high at 400. Its activation energy was 54% (0.44 eV) over the slope through those four, which misses the bar of 25%, and the other methods' were 46 to 68% over. The search was widened after the first comparison, in which HSE06 had a factor of 14 and 61%. The four are from one study, by way of a later paper's figure, of films rich in H whose ratio we took to be 1:1:1, and don't lie on one line: deuterium's slope up to 200 °C is 0.89 eV, and H's from 300 °C is 1.29. In crystalline ZnO, where we set no bar as measured slopes disagree, HSE06's diffusivity at 300 °C was about 85 times two measured ones, which traps may lower. Models of films' anneals and transistors' drift that were built on like calculations have missed their tests against measurements."], "members": [{"member": "In:Ga:Zn = 1:1:0, cooled at 10 K/ps", "note": "8 cells have it, and the standard error is about 0.4.", "r²SCAN": -12.7, "HSE06": -13.1, "DD-PBE0": -13.6, "HISS": -14.5, "HSE06, relaxed": -13.1}, {"member": "In:Ga:Zn = 2:2:1, cooled at 10 K/ps", "note": "8 cells have it, and the standard error is about 0.5.", "r²SCAN": -11.7, "HSE06": -11.9, "DD-PBE0": -12.6, "HISS": -13.1, "HSE06, relaxed": -11.9}, {"member": "In:Ga:Zn = 1:1:1, cooled at 10 K/ps", "note": "8 cells have it, and the standard error is about 0.5.", "r²SCAN": -12.0, "HSE06": -12.5, "DD-PBE0": -13.0, "HISS": -13.7, "HSE06, relaxed": -12.4}, {"member": "In:Ga:Zn = 1:1:2, cooled at 30 K/ps", "note": "8 cells have it, and the standard error is about 0.5. In one of those cells a low site came from another search, which did anneal the film.", "r²SCAN": -11.7, "HSE06": -12.0, "DD-PBE0": -12.6, "HISS": -12.8, "HSE06, relaxed": -12.0}, {"member": "In:Ga:Zn = 1:1:4, cooled at 10 K/ps", "note": "6 cells have it, and the standard error is about 0.5.", "r²SCAN": -10.7, "HSE06": -11.1, "DD-PBE0": -12.4, "HISS": -13.5, "HSE06, relaxed": -11.2}], "agreement": {"margin": 0.75, "all methods": {"on_each_member's_sign": {"agree": 5, "disagree": 0}, "on_each_pair's_order": {"agree": 3, "disagree": 0, "too_close_to_tell": 7}}, "HSE06 against r²SCAN": {"on_each_member's_sign": {"agree": 5, "disagree": 0}, "on_each_pair's_order": {"agree": 6, "disagree": 0, "too_close_to_tell": 4}, "mean_difference": -0.36, "mean_absolute_difference_as_percent_of_the_mean_size": 3.1, "mean_absolute_difference_in_changes_between_members_as_percent_of_their_mean_size": 16.3}, "DD-PBE0 against r²SCAN": {"on_each_member's_sign": {"agree": 5, "disagree": 0}, "on_each_pair's_order": {"agree": 3, "disagree": 0, "too_close_to_tell": 7}, "mean_difference": -1.08, "mean_absolute_difference_as_percent_of_the_mean_size": 9.2, "mean_absolute_difference_in_changes_between_members_as_percent_of_their_mean_size": 39.5}, "HISS against r²SCAN": {"on_each_member's_sign": {"agree": 5, "disagree": 0}, "on_each_pair's_order": {"agree": 3, "disagree": 0, "too_close_to_tell": 7}, "mean_difference": -1.76, "mean_absolute_difference_as_percent_of_the_mean_size": 15.0, "mean_absolute_difference_in_changes_between_members_as_percent_of_their_mean_size": 88.4}, "HSE06, relaxed against r²SCAN": {"on_each_member's_sign": {"agree": 5, "disagree": 0}, "on_each_pair's_order": {"agree": 5, "disagree": 0, "too_close_to_tell": 5}, "mean_difference": -0.36, "mean_absolute_difference_as_percent_of_the_mean_size": 3.1, "mean_absolute_difference_in_changes_between_members_as_percent_of_their_mean_size": 16.3}}}]}